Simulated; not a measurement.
{"formula": "HfTiPd", "space_group": "P4/mmm", "property": "plasma frequency and Fermi velocity", "method": {"name": "r²SCAN", "program": "The DFT code and BoltzTraP2 26.3.1", "known_error": "In our tests on 28 metals, its plasma frequencies missed the measured ones by 13% in the median and were mostly too high, most of all in the magnets Fe and FeSn, at 1.7 and 2.6 times the measured."}, "notes": ["BoltzTraP2 interpolated the bands from 1200 irreducible k-points. The sums over the Fermi surface are at 300 K, without spin–orbit coupling. The plasma frequency is Drude's, unscreened. All electrons are taken to have one mean free path λ, which isn't calculated. Correlations that make electrons heavier are left out."], "structure": {"cell": {"a": 3.16, "c": 10.608}, "sites": [["Hf", "2g", 0, 0, 0.3291], ["Ti", "2h", 0.5, 0.5, 0.1505], ["Pd", "1a", 0, 0, 0], ["Pd", "1d", 0.5, 0.5, 0.5]], "relaxed_in": "r²SCAN", "starting_structure": "a calculated one from the Open Quantum Materials Database"}, "values": {"plasma_frequency_eV": 4.06, "rms_fermi_velocity_1e5_m_per_s": 4.14, "resistivity_times_mean_free_path_1e-16_ohm_m2": 13.5, "lowest_plasma_frequency_eV": 3.38, "highest_plasma_frequency_eV": 4.36, "resistivity_times_mean_free_path_along_best_axis_1e-16_ohm_m2": 11.9, "resistivity_times_mean_free_path_along_worst_axis_1e-16_ohm_m2": 18.9}, "ground_state": {"method": "r²SCAN", "program": "dft", "energy_above_hull_meV_per_atom": 17, "magnetic_order": "none"}, "notes_on_the_results": {"notes": ["The plasma frequency is 4.36 eV in the ab plane and 3.38 along c, with a root mean square of 4.06. On their own k-mesh, these sums have 0.65 states per eV and atom at the Fermi level.", "The resistivity times λ is 11.9 × 10⁻¹⁶ Ω m² in the ab plane and 18.9 along c, with a harmonic mean of 13.5."]}, "run_times": {"this_property": ["r²SCAN single point with band energies, 5 runs (6 atoms, 400 k-points): from 31 s (bands at 84 k-points) to 47 s (bands at 320 k-points) on 4 vCPUs (Intel Xeon), summing to 3.1 min.", "r²SCAN single point with band energies, 2 runs (6 atoms, 400 k-points): 10 s (bands at 462 k-points) and 21 s (bands at 1,200 k-points) on 16 vCPUs (Intel Xeon).", "BoltzTraP2, band interpolation and Boltzmann transport, 4 runs (6 atoms, 5 bands): from 3 s (84 irreducible k-points) to 12 s (1,200 irreducible k-points) on 4 vCPUs (AMD EPYC), summing to 24 s.", "Together these used 22 vCPU-minutes."]}}